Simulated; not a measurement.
{"material": "amorphous Si₄₂Ge₂₇Se₂₆Te₅", "nominal_atomic_percent": {"Ge": 27.0, "Se": 26.0, "Si": 42.0, "Te": 5.0}, "how_its_cells_were_made": "A learned potential (a NEP) cooled 6 melts of about 100 atoms (starting temperature 1200 K) at 0.7 K/ps, under 0.3 GPa, and another, PET-MAD, annealed them. VASP, in r²SCAN+rVV10 without spin, then relaxed each glass's atoms and volume at 0 K. The melts were cooled under a load, which was chosen to bring six trial glasses near their measured densities. So fast a quench leaves more disorder than a real glass has, and the composition may really crystallise or unmix.", "cell": "Number 4 of 6. One cell's values scatter about the glass's.", "atoms_in_the_cell": {"Ge": 27, "Se": 26, "Si": 42, "Te": 5}, "structure": {"method": "A learned potential's quench, last relaxed in r²SCAN+rVV10 by our DFT code.", "cubic_cell_side_angstrom": 13.515, "positions_angstrom": {"Ge": [[10.24, 6.08, 7.41], [13.15, 5.31, 2.93], [5.46, 11.09, 3.21], [11.44, 13.51, 7.83], [0.5, 7.75, 11.44], [3.15, 8.8, 5.39], [10.69, 10.63, 3.16], [0.72, 10.18, 11.9], [2.47, 6.58, 4.45], [7.14, 13.04, 2.78], [6.18, 11.02, 8.4], [6.93, 3.49, 6.71], [4.0, 2.26, 11.36], [8.04, 12.52, 9.34], [2.39, 6.4, 12.18], [3.42, 6.57, 0.92], [11.88, 12.86, 5.54], [5.57, 9.14, 4.83], [10.11, 11.48, 8.58], [9.71, 1.78, 11.68], [4.19, 6.69, 8.08], [6.6, 2.61, 9.01], [9.26, 9.97, 6.78], [8.03, 5.99, 4.13], [1.45, 7.06, 2.23], [7.91, 5.68, 6.57], [9.77, 11.71, 5.13]], "Se": [[2.96, 10.64, 11.19], [4.99, 9.95, 1.11], [11.43, 7.25, 2.43], [9.15, 10.19, 12.34], [5.57, 1.35, 2.57], [6.09, 13.35, 6.01], [11.15, 4.1, 11.37], [0.72, 1.04, 10.82], [0.15, 2.43, 4.26], [3.95, 11.61, 7.63], [8.41, 4.0, 2.82], [4.0, 4.37, 1.78], [12.27, 7.18, 12.92], [1.25, 4.25, 12.5], [11.14, 13.39, 11.71], [7.6, 6.63, 9.72], [8.73, 9.29, 2.6], [10.75, 7.37, 9.47], [2.78, 0.33, 4.86], [1.11, 2.03, 7.55], [11.89, 3.95, 1.29], [11.21, 4.82, 4.76], [6.03, 9.83, 10.49], [8.71, 1.98, 0.36], [6.35, 12.81, 12.8], [12.07, 0.54, 1.69]], "Si": [[0.06, 11.04, 5.95], [9.68, 7.65, 3.9], [13.01, 3.79, 6.03], [6.52, 7.22, 7.76], [1.81, 10.5, 4.36], [8.55, 1.37, 9.54], [4.8, 1.35, 4.73], [8.73, 2.05, 5.92], [10.05, 12.08, 13.26], [2.57, 10.37, 8.94], [12.71, 4.45, 9.66], [12.98, 6.82, 9.4], [7.44, 11.39, 11.36], [8.13, 13.49, 4.93], [4.78, 3.6, 5.58], [0.54, 7.3, 7.34], [5.96, 7.06, 3.57], [1.08, 3.07, 9.72], [0.91, 9.4, 2.47], [10.54, 8.1, 6.07], [0.46, 10.95, 0.76], [12.62, 4.93, 12.97], [12.76, 8.77, 5.91], [5.46, 7.74, 1.37], [11.44, 3.93, 7.78], [0.15, 0.24, 8.71], [2.6, 8.39, 7.66], [8.18, 13.29, 0.59], [11.75, 11.79, 1.33], [3.33, 4.5, 7.29], [6.03, 6.02, 11.26], [4.41, 5.29, 3.88], [10.09, 1.95, 7.84], [12.45, 8.97, 3.58], [11.77, 1.18, 3.88], [1.31, 5.37, 6.23], [3.86, 6.02, 10.36], [6.91, 9.36, 6.84], [3.19, 12.12, 3.39], [3.28, 3.87, 9.62], [0.62, 11.48, 8.26], [9.98, 2.97, 4.21]], "Te": [[6.52, 3.54, 11.5], [4.7, 0.88, 9.17], [7.25, 6.91, 13.32], [12.4, 10.58, 9.96], [2.25, 12.75, 1.08]]}}, "density": {"method": "The volume that VASP's r²SCAN+rVV10 gave after the learned potential's quench.", "known_error": "It was about 4% under the measured density in 32 chalcogenide glasses and films.", "g_per_cm3": 3.92}, "thermal_conductivity": {"method": "Calculated by the harmonic theory of Allen and Feldman, in r²SCAN+rVV10 without spin, by our plane-wave PAW DFT code. That relaxed the cell's atoms again at its volume, to 0.003 eV/Å, and found its force constants by perturbation theory, at 300 eV and Γ. They were interpolated to 4×4×4 wavevectors. The long-ranged forces of the Born charges are left out in this cell, where the filled and empty levels at that k-point, which may be a defect's, lie within 0.5 eV, and the levels there are smeared by 0.05 eV. A mode's diffusivity sums its couplings to the others by the heat flux, and we gave that sum's delta function a Gaussian's standard deviation of 0.65 meV, which is four spacings of the lower half of the modes. The modes have Bose–Einstein statistics, and the structure is frozen at every temperature. Anharmonicity, the long free paths of sound waves, any electrons' heat and a film's interfaces are left out.", "known_error": "It usually reads low, and it failed its check on changes. For about 35 chalcogenide glasses and films at room temperature, it gave a median of about 0.75 of the measured value, and 0.6 to 1.15 for eight in ten. Most bulk selenides read about 0.7, as did Ge₂Sb₂Te₅, the best-measured film, while one laboratory's films and two Te-rich glasses mostly read high. It followed the changes among bulk Ge–Ga–Se glasses, but among like tellurides it did worse than assuming none. Other temperatures are unchecked, and many such glasses soften or crystallise below 600 K.", "at_300_k_w_per_m_k": 0.244, "along_x_y_and_z_at_300_k_w_per_m_k": [0.242, 0.251, 0.239], "by_temperature_w_per_m_k": {"100 K": 0.192, "150 K": 0.219, "200 K": 0.232, "250 K": 0.239, "300 K": 0.244, "400 K": 0.248, "500 K": 0.251, "600 K": 0.252}}, "run_times": ["r²SCAN+rVV10 relaxation, perturbation theory and Allen–Feldman sums in our DFT code (100 atoms): 554 s on 16 vCPUs (AMD EPYC)."]}